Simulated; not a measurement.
{"material": "Mo(110) on KCl(001) (rock salt structure)", "family": "metal films on oxides and halides", "design": {"metal": "Mo(110)", "substrate": "KCl(001)"}, "interface": "Mo(110) on KCl(001) (rock salt structure)", "metal_structure": "bcc", "model": "A clean film on a clean face, at 0 K. It is strained to a common cell with at least six of its atoms to a layer, and never to a smaller one or a multiple of that, even where the two lattices match, so it usually meets the face at many different sites. The work of adhesion is the work to part them, or twice the metal's surface energy if that is less. The contact angle follows from it by the Young–Dupré equation.", "method": "r²SCAN+rVV10 with PAW at 450 eV, in the DFT code. The learned potential PET-MAD searched for the face's reconstruction and the film's placing, and DFT relaxed the lowest that it found, with the ceramic's lower half held and the film's outer layers rigid. There is no dipole correction. Each material's crystal and surface energy, and an insulator's band edges, were calculated once beforehand, and aren't among this design's timed runs.", "check_against_measurements": {"summary": "The work of adhesion was compared with published wetting, mostly read at second hand (Harding 1970, Ogino 1973, Li 1992, Gladkikh 2015, and others). Nearly all is of liquid drops, whose works were divided by 0.78, the median ratio of the liquids' measured tensions to the calculated surface energies. On 46 pairs, changes were 0.73 J/m² off, against 0.84 for predicting none, but changes of substrate alone were no better than predicting none, and Fe, Co and Ni on silica came out about 1 J/m² too low. So the least change is supported only for a change of metal. A single contact angle, fitted to all pairs, does better, at 0.60. Pairs that reacted in the laboratory were left out, though some are allowed here, such as Ti on MgO. The angle was not scored, and the height and the barrier are unchecked. Three pairs that were found later, on Y₂O₃ and BaTiO₃, were missed by 0.4 to 0.6 J/m², and leave those figures nearly as they are. Only 16 of the listed crystals were compared, so the rest are unchecked, as are films of Sb, Bi and compounds.", "properties": {"work of adhesion": {"bar": "missed, with an error in a change of 0.73 J/m² where at most 0.45 was allowed, and 73% of signs right where 80% were needed", "least_change_taken_as_resolved": "0.8 J/m²"}}, "failed": {"a work of adhesion's change between two substrates": "an error in a change of 0.68 J/m², against a bar of 0.45 and 0.60 for predicting no change"}}, "work_of_adhesion_J_per_m2": 0.45, "work_to_part_J_per_m2": 0.45, "work_to_part_before_sides_relax_J_per_m2": 0.58, "work_to_part_by_PET_MAD_J_per_m2": 0.11, "contact_angle_degrees": 150, "metal_surface_energy_J_per_m2": 3.37, "ceramic_surface_energy_mean_of_both_faces_J_per_m2": 0.21, "first_layer_above_highest_ceramic_atom_angstrom": 2.91, "first_layer_to_nearest_ceramic_atom": {"Mo–K": {"least_angstrom": 3.39, "mean_angstrom": 3.87}, "Mo–Cl": {"least_angstrom": 2.7, "mean_angstrom": 3.7}}, "area_angstrom2": 97.2, "film_principal_strains": [0.0018, -0.0082], "angle_as_laid_between_film_shortest_in_plane_bond_and_face_shortest_repeat_degrees": 35.5, "k_mesh": [6, 1, 1], "electron_barrier_with_HSE06_edges_eV": 2.23, "ceramic_HSE06_gap_on_its_mesh_eV": 6.6, "barrier_range_over_the_middle_atoms_eV": 0.47, "barrier_definition": "The bulk's HSE06 conduction edge, lined up on the electrostatic potential at the slab's middle atoms, less the slab's r²SCAN+rVV10 Fermi level. The range is the span of those atoms' line-ups. That span is between single sites of a thin, relaxed slab, and isn't the mean's error. In 101 test designs the innermost atoms alone moved the mean by at most about 0.25 eV.", "bulk_HSE06_and_r2SCAN_edges_seconds_on_16_CPUs": 6, "structure_relaxed_by_PET_MAD": {"cell_angstrom": [[4.409, 0.0, 0.0], [0.0, 22.045, 0.0], [0.0, 0.0, 27.301]], "elements": ["K", "K", "K", "K", "K", "Cl", "Cl", "Cl", "Cl", "Cl", "K", "K", "K", "K", "K", "Cl", "Cl", "Cl", "Cl", "Cl", "K", "K", "K", "K", "K", "Cl", "Cl", "Cl", "Cl", "Cl", "Mo", "Mo", "Mo", "Mo", "Mo", "Mo", "Mo", "Mo", "Mo", "Mo", "Mo", "Mo", "Mo", "Mo", "Mo", "Mo", "Mo", "Mo", "Mo", "Mo", "Mo", "Mo", "Mo", "Mo", "Mo", "Mo", "Mo", "Mo", "Mo", "Mo", "Mo", "Mo", "Mo", "Mo", "Mo", "Mo", "Mo", "Mo", "Mo", "Mo", "Mo", "Mo", "Mo", "Mo", "Mo", "Mo", "Mo", "Mo", "Mo", "Mo", "Mo", "Mo", "Mo", "Mo", "Mo", "Mo"], "positions_angstrom": [[2.206, 2.204, 5.518], [2.206, 6.613, 5.518], [2.206, 11.022, 5.518], [2.206, 15.431, 5.518], [2.206, 19.84, 5.518], [0.0, 0.0, 5.5], [0.0, 4.409, 5.5], [0.0, 8.818, 5.5], [0.0, 13.227, 5.5], [0.0, 17.636, 5.5], [0.0, 0.0, 8.635], [0.0, 4.409, 8.635], [0.0, 8.818, 8.635], [0.0, 13.227, 8.635], [0.0, 17.636, 8.635], [2.204, 2.204, 8.635], [2.204, 6.613, 8.635], [2.204, 11.022, 8.635], [2.204, 15.431, 8.635], [2.204, 19.84, 8.635], [2.203, 2.104, 11.831], [2.203, 6.7, 11.819], [2.197, 10.979, 11.821], [2.198, 15.431, 11.852], [2.202, 19.878, 11.803], [0.002, -0.011, 11.596], [-0.012, 4.382, 12.308], [-0.006, 8.838, 11.582], [-0.008, 13.361, 12.242], [-0.007, 17.493, 12.176], [4.366, 23.229, 15.173], [6.575, 24.812, 15.237], [4.358, 26.404, 14.94], [6.576, 27.982, 15.235], [4.362, 29.562, 15.184], [6.569, 31.099, 15.201], [4.367, 32.638, 15.206], [6.58, 34.228, 15.232], [4.356, 35.793, 14.978], [6.591, 37.422, 15.246], [4.353, 39.059, 14.992], [6.576, 40.608, 15.226], [4.363, 42.199, 15.208], [6.569, 21.694, 15.198], [4.366, 21.677, 17.348], [6.573, 23.26, 17.34], [4.369, 24.84, 17.317], [6.571, 26.402, 17.283], [4.368, 27.962, 17.318], [6.571, 29.544, 17.344], [4.367, 31.126, 17.35], [6.572, 32.71, 17.352], [4.368, 34.296, 17.322], [6.571, 35.855, 17.284], [4.37, 37.422, 17.288], [6.569, 38.991, 17.286], [4.366, 40.549, 17.323], [6.57, 42.138, 17.353], [4.366, 23.251, 19.578], [6.571, 24.826, 19.578], [4.366, 26.401, 19.578], [6.571, 27.975, 19.578], [4.366, 29.55, 19.578], [6.571, 31.124, 19.578], [4.366, 32.699, 19.578], [6.571, 34.274, 19.578], [4.366, 35.848, 19.578], [6.571, 37.423, 19.578], [4.366, 38.998, 19.578], [6.571, 40.572, 19.578], [4.366, 42.147, 19.578], [6.571, 21.677, 19.578], [4.366, 21.677, 21.801], [6.571, 23.251, 21.801], [4.366, 24.826, 21.801], [6.571, 26.401, 21.801], [4.366, 27.975, 21.801], [6.571, 29.55, 21.801], [4.366, 31.124, 21.801], [6.571, 32.699, 21.801], [4.366, 34.274, 21.801], [6.571, 35.848, 21.801], [4.366, 37.423, 21.801], [6.571, 38.998, 21.801], [4.366, 40.572, 21.801], [6.571, 42.147, 21.801]]}, "structure_relaxed_by_DFT": {"cell_angstrom": [[4.409, 0.0, 0.0], [0.0, 22.045, 0.0], [0.0, 0.0, 27.301]], "elements": ["K", "K", "K", "K", "K", "Cl", "Cl", "Cl", "Cl", "Cl", "K", "K", "K", "K", "K", "Cl", "Cl", "Cl", "Cl", "Cl", "K", "K", "K", "K", "K", "Cl", "Cl", "Cl", "Cl", "Cl", "Mo", "Mo", "Mo", "Mo", "Mo", "Mo", "Mo", "Mo", "Mo", "Mo", "Mo", "Mo", "Mo", "Mo", "Mo", "Mo", "Mo", "Mo", "Mo", "Mo", "Mo", "Mo", "Mo", "Mo", "Mo", "Mo", "Mo", "Mo", "Mo", "Mo", "Mo", "Mo", "Mo", "Mo", "Mo", "Mo", "Mo", "Mo", "Mo", "Mo", "Mo", "Mo", "Mo", "Mo", "Mo", "Mo", "Mo", "Mo", "Mo", "Mo", "Mo", "Mo", "Mo", "Mo", "Mo", "Mo"], "positions_angstrom": [[2.206, 2.204, 5.518], [2.206, 6.613, 5.518], [2.206, 11.022, 5.518], [2.206, 15.431, 5.518], [2.206, 19.84, 5.518], [0.0, 0.0, 5.5], [0.0, 4.409, 5.5], [0.0, 8.818, 5.5], [0.0, 13.227, 5.5], [0.0, 17.636, 5.5], [0.0, 0.0, 8.635], [0.0, 4.409, 8.635], [0.0, 8.818, 8.635], [0.0, 13.227, 8.635], [0.0, 17.636, 8.635], [2.204, 2.204, 8.635], [2.204, 6.613, 8.635], [2.204, 11.022, 8.635], [2.204, 15.431, 8.635], [2.204, 19.84, 8.635], [2.19, 2.139, 11.752], [2.192, 6.649, 11.752], [2.191, 10.98, 11.749], [2.186, 15.417, 11.768], [2.189, 19.852, 11.748], [-0.014, -0.003, 11.668], [-0.016, 4.388, 12.173], [-0.012, 8.799, 11.658], [-0.019, 13.318, 12.131], [-0.019, 17.51, 12.107], [4.371, 23.24, 15.067], [6.584, 24.824, 15.159], [4.368, 26.408, 14.872], [6.582, 27.988, 15.159], [4.372, 29.572, 15.074], [6.576, 31.13, 15.137], [4.373, 32.694, 15.107], [6.577, 34.268, 15.148], [4.374, 35.829, 14.911], [6.578, 37.428, 15.16], [4.375, 39.029, 14.922], [6.576, 40.586, 15.145], [4.375, 42.159, 15.11], [6.577, 21.681, 15.14], [4.372, 21.688, 17.242], [6.577, 23.264, 17.256], [4.374, 24.833, 17.237], [6.577, 26.407, 17.231], [4.374, 27.98, 17.238], [6.577, 29.551, 17.257], [4.372, 31.128, 17.241], [6.577, 32.707, 17.264], [4.372, 34.286, 17.234], [6.577, 35.86, 17.228], [4.373, 37.43, 17.234], [6.578, 39.0, 17.229], [4.373, 40.575, 17.234], [6.578, 42.154, 17.265], [4.373, 23.258, 19.47], [6.577, 24.833, 19.47], [4.373, 26.407, 19.47], [6.577, 27.982, 19.47], [4.373, 29.556, 19.47], [6.577, 31.131, 19.47], [4.373, 32.706, 19.47], [6.577, 34.28, 19.47], [4.373, 35.855, 19.47], [6.577, 37.43, 19.47], [4.373, 39.004, 19.47], [6.577, 40.579, 19.47], [4.373, 42.153, 19.47], [6.577, 21.683, 19.47], [4.373, 21.683, 21.693], [6.577, 23.258, 21.693], [4.373, 24.833, 21.693], [6.577, 26.407, 21.693], [4.373, 27.982, 21.693], [6.577, 29.556, 21.693], [4.373, 31.131, 21.693], [6.577, 32.706, 21.693], [4.373, 34.28, 21.693], [6.577, 35.855, 21.693], [4.373, 37.43, 21.693], [6.577, 39.004, 21.693], [4.373, 40.579, 21.693], [6.577, 42.153, 21.693]]}, "notes_on_the_results": {"warnings": ["The ceramic's highest atom, from which the height is taken, is one Cl that stands 0.40 Å higher than the top of the bare face. It needn't have risen alone."]}, "run_times": ["search of a film's placings with PET-MAD (86 atoms): 46 s on 16 vCPUs (Intel Xeon).", "r²SCAN+rVV10 relaxation of a slab, 5 runs (30 to 86 atoms): 15 to 707 s each on 16 vCPUs (AMD EPYC, Intel Xeon).", "r²SCAN+rVV10 levels of a slab (86 atoms): 68 s on 16 vCPUs (Intel Xeon)."]}